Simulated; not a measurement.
{"formula": "KF", "space_group": "Pm-3m", "property": "band gap under pressure", "method": {"name": "r²SCAN, from cells of slightly less and more volume with the shape and atoms relaxed, at 0 K", "program": "dft", "known_error": "In our tests of r²SCAN on nine mostly stiff crystals without moments, the gap's dE/d ln V was on average 1.0 eV from the measured one and its dE/dP 7 meV per GPa, though a soft crystal's error per GPa can be many times that."}, "notes": ["The remaining notes are on the crystal's structure and ground state.", "A real form can lie above another if it is made at high pressure or temperature. DFT can also misrank two forms, as r²SCAN puts rutile above anatase, and hcp Co above bcc.", "The gap of a halide in r²SCAN is typically 25 to 35% too narrow, by our tests."], "values": {"gap_slope_with_pressure_meV_per_GPa": 191, "gap_slope_with_log_volume_eV": -8.15, "least_direct_gap_slope_with_log_volume_eV": -7.88, "hydrostatic_bulk_modulus_GPa": 42.6}, "measured": ["Measured: bulk modulus 37 GPa (8-coordinate, high-pressure phase).", "Measured: bulk modulus 37 GPa (B2, high-pressure phase, extrapolated to zero pressure, static compression)."], "structure": {"cell": {"a": 3.179}, "sites": [["K", "1a", 0, 0, 0], ["F", "1b", 0.5, 0.5, 0.5]], "relaxed_in": "r²SCAN", "starting_structure": "a calculated one from the Materials Project"}, "ground_state": {"method": "r²SCAN", "program": "dft", "energy_above_hull_meV_per_atom": 57, "band_gap_eV": 7.72, "magnetic_order": "none"}, "notes_on_the_results": {"notes": ["With 2% less and more volume (steps of 0.02 in ln V), and the shape and atoms relaxed, the pressure changes by +0.89 and −0.81 GPa, which is a bulk modulus of 42.6 GPa.", "The r²SCAN gap changes by +165 meV when squeezed and by −161 meV when stretched, so dE/d ln V is −8.15 eV and dE/dP is 191.2 meV per GPa.", "The least direct gap changes by +160 meV when squeezed and by −155 meV when stretched, so its dE/d ln V is −7.88 eV and its dE/dP is 185.0 meV per GPa.", "The remaining notes are on the crystal's structure and ground state.", "The crystal lies 57 meV per atom above another structure of this formula, a measured one (COD 9008652) in space group Fm-3m."]}, "run_times": {"this_property": ["r²SCAN relaxation in a fixed cell, 3 runs (2 atoms, 1,372 k-points, 1 step): 7 s each on 4 vCPUs (Intel Xeon), summing to 21 s.", "r²SCAN single point with band energies, 3 runs (2 atoms, bands at 51 k-points): from 6 s (7×7×7 k-mesh) to 6 s (256 k-points) on 4 vCPUs (Intel Xeon), summing to 18 s.", "Together these used 2.6 vCPU-minutes."]}}